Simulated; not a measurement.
{"formula": "YFeGa5", "space_group": "P4/mmm", "property": "magnetic ground state among collinear orders", "method": {"name": "r²SCAN", "program": "dft", "known_error": "On metals of V to Ni other than oxides and halides in our tests, it told rightly whether a magnet has a net moment or is an antiferromagnet in 82 of 96, made strong magnets' net moments 14% too large on average, and gave moments to 13 of 22 that have no magnetic order. Its competing phases and elements may have used any of our builds. Put on one zero, their energies agreed within 0.13 meV per atom in nine of ten, but about one magnetic run in fifty ended in another state."}, "notes": ["The moments are spins alone, and a site's is that within a sphere whose radius is about 0.4 of its atom's shortest bond.", "r²SCAN puts the magnetic metals Cr, Fe and Co too low in energy beside many of their compounds, so one that has been made can seem unstable, most of all where that element is among its competing phases.", "Plain r²SCAN's moments in the antiferromagnetic metals that we tested were about right where the measured ones are large, but 1 to 2 μB too high where those are about 2 μB or less. Plain r²SCAN also gives moments, small or large, to many metals that have no magnetic order."], "caution": "Some of these results are doubtful; see the notes after them.", "values": {"magnetic_order": "antiferromagnetic", "kind_of_order_is_decided_in_this_method": true, "net_moment_μB_per_formula_unit": 0.0, "site_moments_μB": {"Fe": [2.08, -2.08]}, "list_of_orders": [{"order": "the ground state's order (spins opposed in all of the Fe–Fe pairs at 4.23 Å and all at 6.75 Å)", "energy_meV_per_magnetic_atom": -212}, {"order": "spins opposed in all of the Fe–Fe pairs at 4.23 Å and half at 6.75 Å", "energy_meV_per_magnetic_atom": -170}, {"order": "spins opposed in all of the Fe–Fe pairs at 4.23 Å and none at 6.75 Å", "energy_meV_per_magnetic_atom": -166}, {"order": "spins opposed in half of the Fe–Fe pairs at 4.23 Å and none at 6.75 Å", "energy_meV_per_magnetic_atom": -78}, {"order": "parallel spins (1.3 μB on Fe)", "energy_meV_per_magnetic_atom": 0}]}, "structure": {"cell": {"a": 4.226, "c": 6.84}, "sites": [["Y", "1a", 0, 0, 0], ["Fe", "1b", 0, 0, 0.5], ["Ga", "1c", 0.5, 0.5, 0], ["Ga", "4i", 0, 0.5, 0.3106]], "relaxed_in": "r²SCAN", "starting_structure": "a calculated one from the Alexandria database"}, "ground_state": {"method": "r²SCAN", "program": "dft", "energy_above_hull_meV_per_atom": 8}, "notes_on_the_results": {"notes": ["By their coarse meshes of k-points, the list's energies can be several meV off.", "Spins are opposed in all of the Fe–Fe pairs at 4.23 Å and in none at 5.98 Å. The spins form alternating (111) layers, 2.7 Å apart.", "This is the lowest state found from 12 collinear starts. The list's distances and energies, per Fe, are from rougher runs with fewer k-points, on the structure relaxed from parallel spins. With the two compared states relaxed and with the full k-points, this state lies 223 meV per Fe below parallel spins. The list leaves out further states, from −11.7 up."]}}